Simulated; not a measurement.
{"formula": "Tl3LaY2Te6", "space_group": "C2/m", "property": "Bader charges", "method": {"name": "r²SCAN+rVV10, with Bader's analysis of the density", "program": "our DFT code", "known_error": "In our tests on over 100 crystals, our DFT code's and VASP's mean charges of an element differed by 0.01 e in the median, and by about 0.3 e at most, in perchlorates, where our DFT code's match a calculation with all the electrons."}, "notes": ["A Bader charge is not an oxidation state: in a salt it's usually smaller, and in an alloy it also counts how the atoms share the space.", "Our own script averages the atoms' charges, and gives any maximum of the density on a bond between two like atoms of a non-metal or metalloid to those atoms.", "The values leave out spin–orbit coupling.", "The remaining notes are on the crystal's structure and ground state.", "Without spin–orbit coupling, a narrow gap in r²SCAN+rVV10 of a compound of Sb, Te, Hg or Tl can be too wide as well as too narrow."], "structure": {"cell": {"a": 7.776, "b": 13.458, "c": 8.474, "beta": 107.8}, "sites": [["Tl", "2a", 0, 0, 0], ["Tl", "4g", 0, 0.337, 0], ["La", "2d", 0, 0.5, 0.5], ["Y", "4h", 0, 0.1672, 0.5], ["Te", "4i", 0.2272, 0, 0.7165], ["Te", "8j", 0.2459, 0.3276, 0.7202]], "relaxed_in": "r²SCAN+rVV10", "starting_structure": "a calculated one from the Alexandria database"}, "values": {"mean_charges_e": {"Tl": 0.5, "La": 1.72, "Y": 1.86, "Te": -1.15}, "mean_basin_volumes_Å3": {"Tl": 32.3, "La": 23.5, "Y": 16.8, "Te": 44.7}}, "ground_state": {"method": "r²SCAN+rVV10", "program": "our DFT code", "energy_above_hull_meV_per_atom": 3, "magnetic_order": "none"}, "run_times": {"this_property": ["Our DFT code, r²SCAN+rVV10 single point with Bader charges (12 atoms, 100 k-points): 12 s on 16 vCPUs (AMD EPYC)."]}}